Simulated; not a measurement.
{"formula": "WNi4", "space_group": "I4/m", "property": "pair of antisites", "of": {"defect": "Ni and W on each other's sites", "charge": 0}, "method": {"name": "r²SCAN supercell, relaxed in a fixed cell", "program": "dft", "known_error": "It wasn't checked against measurement; in our tests larger cells changed it by up to 0.52 eV, and may change it by more where the two atoms aren't neighbours or leave their sites."}, "notes": ["Two nearby atoms of unlike elements, from among Ni and W, were exchanged in a supercell of 75 atoms that repeats every 10.4 Å, and all atoms were relaxed in the fixed cell.", "The values leave out spin–orbit coupling."], "structure": {"cell": {"a": 5.685, "c": 3.514}, "sites": [["W", "2a", 0, 0, 0], ["Ni", "8h", 0.1989, 0.4006, 0]], "relaxed_in": "r²SCAN", "starting_structure": "a measured one from the Crystallography Open Database"}, "values": {"energy_to_exchange_two_nearby_atoms_eV": 1.43}, "ground_state": {"method": "r²SCAN", "program": "dft", "energy_above_hull_meV_per_atom": 0, "magnetic_order": "none"}, "notes_on_the_results": {"notes": ["The cheapest pair is Ni–W (2.54 Å), whose exchange takes 1.43 eV.", "The mean distance to the atoms that were nearest to each site goes from 2.52 to 2.55 Å with W on Ni's site (10 Ni and 2 W, which end at 2.42 to 2.74 Å) and from 2.53 to 2.51 Å with Ni on W's site (1 W and 11 Ni).", "A learned potential (PET-OMat) gave DFT its first guesses, and found no other low minimum by pushing the atoms around this pair, leaving aside any in which it goes back. Also relaxed: Ni–W (2.52 Å), 0.06 eV higher."]}, "run_times": {"this_property": ["The learned potential PET-OMat, relaxations of a supercell with an antisite pair (75 atoms, 2 defect positions): 26 s on 16 vCPUs (AMD EPYC).", "r²SCAN relaxation in a fixed cell, 3 runs (75 atoms, 3×3×3 k-mesh, 4 steps): 1.7 to 2.6 min each on 16 vCPUs (AMD EPYC), summing to 6.4 min.", "r²SCAN single point, 7 runs: from 23 s (5 atoms, 2,880 k-points) to 11 min (75 atoms, 192 k-points) on 16 vCPUs (AMD EPYC), summing to 45 min.", "r²SCAN single point (5 atoms, 405 k-points): 6 s on 4 vCPUs (AMD EPYC).", "Together these used 14 vCPU-hours.", "Its runs, timed or not, include those on the perfect crystal."]}}